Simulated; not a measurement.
{"formula": "Sc6CoAs2", "space_group": "P-62m", "property": "electric field gradients and quadrupole couplings", "method": {"name": "r²SCAN", "program": "dft", "known_error": "In our tests on 74 crystals, none a known magnet or with a U, 83 quadrupole couplings lay typically 10% from the measured ones, but small ones can be far off, and in four salts with nearly degenerate d orbitals Fe's Mössbauer splittings were mostly 1.6 to 3 times too large."}, "notes": ["The gradients are for atoms at rest. Vzz is the tensor's principal value of largest size. A coupling is the size of eQVzz/h, for the isotope's tabulated quadrupole moment Q (Stone, IAEA, INDC(NDS)-0833, 2021). A site's number counts its element's sites in the structure's order.", "The gradients are those of the magnetic state, whose order, uneven filling of the orbitals or slight distortion can give a site a gradient or an asymmetry that the structure's symmetry forbids. Where it makes a site's atoms differ, the largest is given. An NQR line leaves out the hyperfine field of that order, which would split it.", "The remaining notes are on the crystal's structure and ground state.", "r²SCAN puts the magnetic metals Cr, Fe and Co too low in energy beside many of their compounds, so one that has been made can seem unstable, most of all where that element is among its competing phases.", "r²SCAN can give a metal moments that are too large, or that the real one lacks, and can choose the wrong order."], "caution": "Some of these results are doubtful; see the notes after them.", "structure": {"cell": {"a": 7.345, "c": 3.794}, "sites": [["Sc", "3f", 0.405, 0, 0], ["Sc", "3g", 0.7556, 0, 0.5], ["Co", "1a", 0, 0, 0], ["As", "2d", "1/3", "2/3", 0.5]], "relaxed_in": "r²SCAN", "starting_structure": "a calculated one from the Open Quantum Materials Database"}, "values": {"sites": {"Sc1": {"Vzz_1e21_V_per_m2": -2.21, "asymmetry": 0.08, "isotope": "45Sc", "quadrupole_coupling_size_MHz": 11.8, "highest_NQR_line_MHz": 2.52}, "Sc2": {"Vzz_1e21_V_per_m2": 1.44, "asymmetry": 0.96, "isotope": "45Sc", "quadrupole_coupling_size_MHz": 7.64, "highest_NQR_line_MHz": 1.47}, "Co": {"Vzz_1e21_V_per_m2": 3.62, "asymmetry": 0.0, "isotope": "59Co", "quadrupole_coupling_size_MHz": 36.7, "highest_NQR_line_MHz": 7.87}, "As": {"Vzz_1e21_V_per_m2": -0.75, "asymmetry": 0.0, "Vzz_axis": "along c", "isotope": "75As", "quadrupole_coupling_size_MHz": 5.61, "highest_NQR_line_MHz": 2.8}}}, "ground_state": {"method": "r²SCAN", "program": "dft", "energy_above_hull_meV_per_atom": 3, "magnetic_order": "ferromagnetic"}, "notes_on_the_results": {"notes": ["By Löwdin's projections, As's p orbital along the axis of Vzz holds 1.40 electrons, and the two across it 1.40 each on average. These counts move charge from anions to cations, so they compare only between sites with like neighbours, and to about 0.03 electron. In our tests an imbalance of under 0.2 electron followed the gradient poorly.", "At Sc1, Sc2 and Co, a coarser mesh of k-points may change the gradient by up to a quarter, or by 0.04 × 10²¹ V/m² where it is small.", "Where the asymmetry is near 1, Vzz's sign and axis say little."]}, "run_times": {"this_property": ["r²SCAN single point with electric field gradients, 2 runs (9 atoms, spin-polarised): 68 s (1,377 k-points) and 1.9 min (2,662 k-points) on 16 vCPUs (AMD EPYC).", "r²SCAN single point (9 atoms, 637 k-points, spin-polarised): 2.1 min on 4 vCPUs (AMD EPYC).", "Together these used 57 vCPU-minutes."]}}